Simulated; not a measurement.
{"formula": "Ce4O4I3Br", "space_group": "P4mm", "property": "Bader charges", "method": {"name": "r²SCAN+rVV10, with Bader's analysis of the density", "program": "our DFT code", "known_error": "In our tests on over 100 crystals, our DFT code's and VASP's mean charges of an element differed by 0.01 e in the median, and by about 0.3 e at most, in perchlorates, where our DFT code's match a calculation with all the electrons."}, "notes": ["A Bader charge is not an oxidation state: in a salt it's usually smaller, and in an alloy it also counts how the atoms share the space.", "Our own script averages the atoms' charges, and gives any maximum of the density on a bond between two like atoms of a non-metal or metalloid to those atoms.", "The values leave out spin–orbit coupling.", "The remaining notes are on the crystal's structure and ground state.", "r²SCAN leaves the 4f electron of trivalent Ce at the Fermi level, which can make an insulator a metal. A partly filled 4f shell has several states in r²SCAN, and a calculation can end in one that is up to 0.1 eV per atom above the lowest.", "The ground state leaves out spin–orbit coupling, which may narrow or close its gap.", "Beside the open 4f shell of trivalent Ce, Eu or Yb, the gap in r²SCAN+rVV10 usually opens at the 4f levels, and was 4 to 8 times too narrow in our tests on five oxides.", "r²SCAN+rVV10 can choose the wrong magnetic order, or give one to a crystal that really has none."], "caution": "The crystal's structure or ground state is in some doubt; see the notes after the results.", "values": {"mean_charges_e": {"Ce": 2.04, "O": -1.33, "I": -0.69, "Br": -0.75}, "mean_basin_volumes_Å3": {"Ce": 19.2, "O": 12.9, "I": 43.7, "Br": 34.2}}, "structure": {"cell": {"a": 4.096, "c": 17.507}, "sites": [["Ce", "1a", 0, 0, 0], ["Ce", "1a", 0, 0, 0.4775], ["Ce", "1b", 0.5, 0.5, 0.1344], ["Ce", "1b", 0.5, 0.5, 0.6119], ["O", "2c", 0.5, 0, 0.0675], ["O", "2c", 0.5, 0, 0.5453], ["I", "1a", 0, 0, 0.24], ["I", "1a", 0, 0, 0.7188], ["I", "1b", 0.5, 0.5, 0.8944], ["Br", "1b", 0.5, 0.5, 0.3908]], "relaxed_in": "r²SCAN+rVV10", "starting_structure": "a calculated one, made by putting other elements into a structure from the Materials Project or the Crystallography Open Database and relaxing it with the learned potential PET-OMat"}, "ground_state": {"method": "r²SCAN+rVV10", "program": "our DFT code", "energy_above_hull_meV_per_atom": 4, "magnetic_order": "ferromagnetic", "kind_of_order_is_decided_in_this_method": false}, "notes_on_the_results": {"notes": ["The remaining notes are on the crystal's structure and ground state.", "The magnetic order is undecided, since the lowest states are too close to rank with confidence.", "Relaxing the crystal in its magnetic order failed or led to another order, so its structure is not its own minimum.", "A distortion to a lower symmetry shifts atoms by up to 0.02 Å, which is averaged out in the structure that is given."]}, "run_times": {"this_property": ["Our DFT code, r²SCAN+rVV10 single point with Bader charges (24 atoms, 80 k-points, spin-polarised): 45 min on 16 vCPUs (Intel Xeon)."]}}